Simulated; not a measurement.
{"formula": "La2O2(SO4)", "space_group": "C2/c", "property": "relaxed structure and ground state", "method": {"name": "optB86b-vdW", "program": "VASP 6.6.1", "in_general": "The crystal is relaxed with density functional theory in VASP, a plane-wave PAW code, using optB86b-vdW, a nonlocal van der Waals functional, with spin. DFT starts from a learned potential's guess (PET-MAD or PET-OMat) where that lies near the starting structure, and from the starting structure too where the guess goes far. A few collinear magnetic orders are tried wherever a moment survives, and the relaxation keeps the starting symmetry unless such an order lowers it. All this is at 0 K, for perfectly ordered crystals, without zero-point energy, spin–orbit coupling or a Hubbard U. VASP gives the energies, forces and stresses, and our own optimiser moves the atoms and the cell, with the stress corrected for the finite cutoff."}, "structure": {"cell": {"a": 14.362, "b": 4.28, "c": 8.372, "beta": 107.07}, "sites": [["La", "8f", 0.1673, 0.0063, 0.0837], ["S", "4e", 0, 0.4433, 0.25], ["O", "8f", 0.0011, 0.2377, 0.3957], ["O", "8f", 0.09, 0.363, 0.7935], ["O", "8f", 0.247, 0.4865, 0.6235]], "relaxed_in": "optB86b-vdW", "starting_structure": "a calculated one from the Materials Project", "before_relaxation": {"space_group": "C2/c", "cell": {"a": 14.371, "b": 4.28, "c": 8.373, "beta": 107.07}, "sites": [["La", "8f", 0.1673, 0.0059, 0.0836], ["S", "4e", 0, 0.442, 0.25], ["O", "8f", 0.0009, 0.2387, 0.3939], ["O", "8f", 0.0887, 0.3661, 0.7932], ["O", "8f", 0.2473, 0.4868, 0.6236]]}}, "values": {"volume_Å3_per_atom": 13.66, "density_g_per_cm3": 5.48, "formation_energy_eV_per_atom": -2.88, "band_gap_eV": 4.7, "least_direct_gap_eV": 4.88, "magnetic_order": "none"}, "notes_on_the_results": {"notes": ["Relaxed La₂O₂(SO₄): space group C2/c, 18 atoms in the primitive cell, 13.66 Å³ per atom, 5.48 g/cm³", "Neighbours: La has 8 O at 2.38 to 2.82 Å [1 more O at 3.38 Å]. S has 4 O (2 at 1.49 and 2 at 1.50 Å). O1 has 1 S at 1.50 Å and 2 La at 2.66 and 2.67 Å. O2 has 1 S at 1.49 Å and 2 La at 2.81 and 2.82 Å. O3 has 4 La (1 at 2.38, 2 at 2.40 and 1 at 2.43 Å). The shortest La–La distance is 3.73 Å.", "Formation energy: −2.880 eV per atom, from double hcp La (space group P6_3/mmc), orthorhombic S₈ (space group Fddd) and O₂ molecules.", "Magnetism: no moments survive from a start with parallel spins.", "Band gap (optB86b-vdW): 4.70 eV, indirect, from a point near k = (0.61, 0.29, −0.4) to Γ. The least direct gap is 4.88 eV, at Γ. Here k is in the reciprocal axes of the conventional cell."]}, "run_times": {"this_calculation": ["VASP, optB86b-vdW single point, 2 runs (18 atoms): 80 s (24 k-points, spin-polarised, light settings) and 2.1 min (108 k-points) on 32 vCPUs.", "The learned potential PET-OMat, finite-difference Hessian to precondition DFT's relaxation (18 atoms): 10 s on 4 vCPUs (AMD EPYC).", "VASP, optB86b-vdW relaxation (18 atoms, 24 k-points, 3 steps): 2.8 min on 32 vCPUs (AMD EPYC).", "VASP, optB86b-vdW single point with band energies (18 atoms, 36 k-points, bands at 149 k-points): 7.7 min on 32 vCPUs (AMD EPYC).", "Together these used 7.5 vCPU-hours."]}}